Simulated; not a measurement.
{"formula": "Na2Te2O5", "space_group": "C2/c", "property": "effective masses", "method": {"name": "r²SCAN without spin–orbit coupling or phonons, as the bare bands' conductivity masses, averaged over each edge's carriers at 300 K", "program": "The DFT code and BoltzTraP2 26.3.1", "known_error": "In our tests against HSE06 with spin–orbit coupling, r²SCAN's mean masses were 8% off for the electrons of 12 semiconductors and 13% off for the holes of nine, which were mostly too light."}, "notes": ["A carrier's mass is the harmonic mean over directions.", "The distance to the next band is the least at one k-point, among the states within 0.1 eV of the edge.", "Spin–orbit coupling on its heavy atoms can change the masses markedly.", "Values are capped at 50 mₑ. A heavier mass is only rough, and the interpolation's noise can make it far too light.", "Coordinates of k are in the reciprocal axes of the conventional cell.", "The remaining notes are on the crystal's structure and ground state.", "The gap in r²SCAN is typically 20 to 30% too narrow, by our tests."], "values": {"electron_mass_mₑ": 1.6, "electron_masses_by_direction_mₑ": {"normal to the ab plane": 0.95, "along a": 1.9, "along b": 4.3}, "electron_density_of_states_mass_mₑ": 3.1, "effective_density_of_conduction_states_at_300_K_per_cm3": 1.4e+20, "conduction_bottom_at": "near k = (1, 0.4, 0)", "distance_to_the_next_conduction_band_eV": 0.02, "hole_mass_mₑ": 1.4, "hole_masses_by_direction_mₑ": {"along c": 0.93, "along b": 0.98, "normal to the bc plane": "over 50"}, "hole_density_of_states_mass_mₑ": 2.2, "effective_density_of_valence_states_at_300_K_per_cm3": 8.3e+19, "valence_top_at": "zone-boundary point k = (0.5, 0.5, 0)", "distance_to_the_next_valence_band_eV": 0.05}, "structure": {"cell": {"a": 23.513, "b": 4.894, "c": 9.741, "beta": 102.63}, "sites": [["Na", "8f", 0.0511, 0.0174, 0.4111], ["Na", "8f", 0.1709, 0.0068, 0.706], ["Te", "8f", 0.06, 0.4954, 0.1779], ["Te", "8f", 0.1896, 0.4114, 0.4537], ["O", "8f", 0.046, 0.47, 0.861], ["O", "8f", 0.0523, 0.1194, 0.1549], ["O", "8f", 0.1459, 0.4958, 0.248], ["O", "8f", 0.1475, 0.0989, 0.4621], ["O", "8f", 0.2469, 0.252, 0.3654]], "relaxed_in": "r²SCAN", "starting_structure": "a measured one from the Crystallography Open Database"}, "ground_state": {"method": "r²SCAN", "program": "dft", "energy_above_hull_meV_per_atom": 0, "magnetic_order": "none"}, "notes_on_the_results": {"notes": ["Holes, whose edge lies at the zone-boundary point k = (0.5, 0.5, 0): 0.93 mₑ along c, 0.98 along b and 100 normal to the bc plane, with a harmonic mean of 1.43. Their density-of-states mass, with all bands and valleys, is 2.21 mₑ. At the edge's own wavevector, the next band lies 0.08 eV lower. Among the states within 0.1 eV of the edge, that vertical distance falls to about 0.05 eV."]}, "run_times": {"this_property": ["r²SCAN single point with band energies, 6 runs (36 atoms, 25 k-points): from 8 s (bands at 1 k-point) to 1.7 min (bands at 320 k-points) on 16 vCPUs (AMD EPYC), summing to 5.3 min.", "BoltzTraP2, band interpolation and Boltzmann transport (36 atoms, 9 bands, 524 irreducible k-points): 5 s on 4 vCPUs (AMD EPYC).", "Together these used 86 vCPU-minutes."]}}